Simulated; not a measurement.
{"formula": "LiNbO3", "space_group": "R-3", "property": "Raman spectrum", "method": {"name": "harmonic modes at Γ, from force constants, Born charges and Raman tensors by perturbation theory in r²SCAN, with Placzek's formula for a powder's areas at 532 nm and 300 K, off resonance", "program": "The DFT code, with our own scripts for the modes, their symmetries and their areas", "known_error": "In our tests on 40 insulators, half of 110 measured Raman lines were met within 1.4%, and nine in ten within 7%; the line of largest area was the one that is measured strongest in 8 of 10 crystals (whose spectra we took from memory), and no efficiency was set against a measured one."}, "notes": ["Strongest means of largest area. Widths aren't calculated, and a narrow line may stand taller.", "Only a few kinds of bond are examined in naming a mode's motion, so it may also stretch others.", "The remaining notes are on the crystal's structure and ground state.", "A real form can lie above another if it is made at high pressure or temperature. DFT can also misrank two forms, as r²SCAN puts rutile above anatase, and hcp Co above bcc.", "In a wide-gap oxide of Ti, V, Nb, Ta, Mo or W, the gap in r²SCAN is typically 0 to 15% below the measured edge of absorption, by our tests."], "values": {"lines_allowed_by_symmetry": 10, "strongest_line_cm-1": 730, "strongest_line_percent_of_area": 47, "strongest_line_efficiency_1e-9_per_cm_per_sr": 580, "total_efficiency_1e-9_per_cm_per_sr": 1200, "lines": [{"frequency_cm-1": 174, "symmetry": "Ag", "area_percent_of_strongest": 8, "kinetic_energy_and_motion": "Nb 89%"}, {"frequency_cm-1": 208, "symmetry": "Eg", "area_percent_of_strongest": 13, "kinetic_energy_and_motion": "O 70%, Li 16%"}, {"frequency_cm-1": 243, "symmetry": "Ag", "area_percent_of_strongest": 3, "kinetic_energy_and_motion": "Li 51%, O 42%"}, {"frequency_cm-1": 270, "symmetry": "Eg", "area_percent_of_strongest": 23, "kinetic_energy_and_motion": "Li 65%, O 27%"}, {"frequency_cm-1": 289, "symmetry": "Eg", "area_percent_of_strongest": 12, "kinetic_energy_and_motion": "Nb 58%, O 26%, Li 17%"}, {"frequency_cm-1": 334, "symmetry": "Ag", "area_percent_of_strongest": 8, "kinetic_energy_and_motion": "O 57%, Li 41%"}, {"frequency_cm-1": 465, "symmetry": "Ag", "area_percent_of_strongest": 12, "kinetic_energy_and_motion": "O 99%; stretches Nb–O"}, {"frequency_cm-1": 471, "symmetry": "Eg", "area_percent_of_strongest": 27, "kinetic_energy_and_motion": "O 94%; stretches Nb–O"}, {"frequency_cm-1": 682, "symmetry": "Eg", "area_percent_of_strongest": 7, "kinetic_energy_and_motion": "O 83%; stretches Nb–O"}, {"frequency_cm-1": 730, "symmetry": "Ag", "area_percent_of_strongest": 100, "kinetic_energy_and_motion": "O 99%; stretches Nb–O"}], "optical_modes_by_where_symmetry_allows_them": {"Raman": "5Ag + 5Eg", "infrared": "4Au + 4Eu"}, "mean_electronic_permittivity": 4.15}, "measured": ["Measured on LiNbO3 (R3c): electronic permittivity 4.5 (single crystal, at 1060 nm, square of refractive index at 1.06 um)."], "structure": {"cell": {"a": 5.209, "c": 14.218}, "sites": [["Li", "6c", 0, 0, 0.1432], ["Nb", "6c", 0, 0, 0.3562], ["O", "18f", 0.0289, 0.3173, 0.2556]], "relaxed_in": "r²SCAN", "starting_structure": "a measured one from the Crystallography Open Database"}, "ground_state": {"method": "r²SCAN", "program": "dft", "energy_above_hull_meV_per_atom": 31, "magnetic_order": "none"}, "notes_on_the_results": {"notes": ["In the vibration at 730 cm⁻¹, with the largest move of an atom taken as 0.1 Å, the first-order changes of length include +0.01 to +0.10 Å for Nb–O (1.88 to 2.13 Å long, and changing most at 1.88) and −0.07 Å for Li–O (2.14 to 2.25 Å long).", "A separate calculation of its harmonic spectrum, by frozen waves, found no imaginary mode at its own wavevectors.", "The remaining notes are on the crystal's structure and ground state.", "The crystal lies 31 meV per atom above another structure of this formula, a measured one (COD 2101175) in space group R3c."]}, "run_times": {"this_property": ["r²SCAN DFPT Γ-point phonons, permittivity and Born charges with their ground state (10 atoms, 98 k-points, further k-points of its own for the field's response): 13 s on 16 vCPUs (AMD EPYC).", "r²SCAN DFPT Raman tensors and χ⁽²⁾ with their ground state (10 atoms, 3×3×3 k-mesh, 4×4×4 k-mesh for the density and further k-points of its own for the field's response): 18 s on 16 vCPUs (AMD EPYC).", "Together these used 8.3 vCPU-minutes."]}}